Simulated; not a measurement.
{"formula": "RbY2AgSe4", "space_group": "Cmcm", "property": "relaxed structure and formation energy", "method": {"name": "r²SCAN+rVV10", "program": "dft"}, "notes": ["A learned potential took the relaxation's first steps, and DFT finished it. No distortion of lower symmetry was looked for, except any that an order of spins or orbitals brings, so the crystal may be unstable against one.", "The hull is built from a list of measured and predicted phases of these elements, in the same method. Most of those were relaxed by a learned potential and then loosely by DFT, which in a few left the potential's cell as it was.", "In our tests the cohesive energies of 22 transition metals missed by 0.4 eV per atom on average, and a compound carries its elements' errors in proportion.", "A label such as Se1 counts that element's sites, in the structure's order.", "The formation energy is relative to bcc Rb, fcc Ag, hcp Y (ferromagnetic in r²SCAN+rVV10, unlike the real metal; the moments lower that metal by about 40 meV per Y atom) and trigonal Se.", "Our list of phases has no other structure of this formula, so none was compared.", "r²SCAN+rVV10 puts Cu's and Ag's filled d levels too high, so such a compound's gap is typically 0.6 to 1.1 eV too narrow, and can close."], "structure": {"cell": {"a": 4.195, "b": 14.08, "c": 14.696}, "sites": [["Rb", "4c", 0, 0.1195, 0.25], ["Ag", "4c", 0, 0.8371, 0.25], ["Y", "8f", 0, 0.3683, 0.0663], ["Se", "4a", 0, 0, 0], ["Se", "4c", 0, 0.4436, 0.25], ["Se", "8f", 0, 0.2645, 0.6022]], "relaxed_in": "r²SCAN+rVV10", "before_relaxation": {"source": "a calculated one from the Alexandria database", "space_group": "Cmcm", "cell": {"a": 4.231, "b": 14.334, "c": 14.873}, "sites": [["Rb", "4c", 0, 0.1196, 0.25], ["Ag", "4c", 0, 0.837, 0.25], ["Y", "8f", 0, 0.3689, 0.0665], ["Se", "4a", 0, 0, 0], ["Se", "4c", 0, 0.4432, 0.25], ["Se", "8f", 0, 0.2621, 0.6008]]}}, "values": {"formation_energy_eV_per_atom": -1.717, "energy_above_hull_meV_per_atom": 19, "cohesive_energy_eV_per_atom": 4.65, "band_gap_eV": 1.48, "gap_is_direct": false, "least_direct_gap_eV": 1.65, "density_g_per_cm3": 5.26, "volume_Å3_per_atom": 27.13, "magnetic_order": "none", "dimensions_of_bonding": 3, "is_polar": false, "nearest_neighbours_Å": {"Ag–Se": 2.58, "Y–Se": 2.86, "Rb–Se": 3.25}, "neighbours": {"Rb": "8 Se (2 at 3.25, 4 at 3.43 and 2 at 4.04 Å) and 3 Ag (2 at 3.71 and 1 at 3.98 Å) [1 more Se at 4.56 Å]", "Ag": "4 Se (2 at 2.58 and 2 at 2.60 Å) and 4 Y at 3.45 Å [AgSe₄ tetrahedron]", "Y": "6 Se at 2.86 to 2.96 Å and 2 Ag at 3.45 Å [YSe₆ octahedron, angles 80 to 94°]", "Se1": "4 Y at 2.96 Å and 2 Rb at 4.04 Å", "Se2": "2 Ag at 2.58 Å (109° apart), 2 Y at 2.90 Å and 2 Rb at 3.25 Å", "Se3": "1 Ag at 2.60 Å, 3 Y (2 at 2.86 and 1 at 2.87 Å) and 2 Rb at 3.43 Å"}, "lowest_mixture_of_other_formulas": [{"formula": "YAgSe2", "space_group": "P-42_1m", "share_of_atoms": 0.5, "formation_energy_eV_per_atom": -1.43, "structure_is_by_analogy": true}, {"formula": "RbYSe2", "space_group": "R-3m", "share_of_atoms": 0.5, "formation_energy_eV_per_atom": -2.043, "structure_is_by_analogy": true}], "energy_above_that_mixture_meV_per_atom": 19}, "notes_on_the_results": {"notes": ["Through its 4 Se, Ag shares edges with 4 Y, and corners with 2 Ag (Ag–Se–Ag 109°) and 2 Y. Through its 6 Se, Y shares edges with 2 Ag and 5 Y, and corners with 1 Ag and 3 Y (Y–Se–Y 137 to 180°). That count leaves out Rb.", "No moments survive from a start with parallel spins.", "The band gap is indirect, from Γ to the zone-boundary point k = (0, 1, 0). The least direct gap lies at the zone-boundary point k = (0, 1, 0). Here k is in the reciprocal axes of the conventional cell."], "on_the_method": {"known_error": "On compounds with a large volume per atom in our tests, it missed measured formation enthalpies by 0.06 eV per atom and volumes by 1.7% on average. Its competing phases and elements may have used any of our builds. Put on one zero, their energies agreed within 0.13 meV per atom in nine of ten, but about one magnetic run in fifty ended in another state."}}, "run_times": {"relaxation_and_ground_state": ["The learned potential PET-MAD, first guess at the structure, which DFT may not use (16 atoms): 10 s on 4 vCPUs (AMD EPYC).", "r²SCAN+rVV10 single point (16 atoms, 24 k-points, spin-polarised): 43 s on 4 vCPUs (Intel Xeon).", "r²SCAN+rVV10 single point (16 atoms, 96 k-points): 17 s on 16 vCPUs (Intel Xeon).", "r²SCAN+rVV10 relaxation (16 atoms, 24 k-points, 6 steps): 14 s on 16 vCPUs (Intel Xeon).", "r²SCAN+rVV10 single point with band energies (16 atoms, 24 k-points, bands at 60 k-points): 20 s on 16 vCPUs (Intel Xeon).", "r²SCAN+rVV10 single point with band energies (16 atoms, 24 k-points, bands at 10 k-points): 12 s on 4 vCPUs (Intel Xeon).", "Together these used 18 vCPU-minutes."]}}